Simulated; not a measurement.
{"formula": "ZrIn", "space_group": "P4/mmm", "property": "plasma frequency and Fermi velocity", "method": {"name": "r²SCAN", "program": "The DFT code and BoltzTraP2 26.3.1", "known_error": "In our tests on 28 metals, its plasma frequencies missed the measured ones by 13% in the median and were mostly too high, most of all in the magnets Fe and FeSn, at 1.7 and 2.6 times the measured."}, "notes": ["BoltzTraP2 interpolated the bands from 396 irreducible k-points. The sums over the Fermi surface are at 300 K, without spin–orbit coupling. The plasma frequency is Drude's, unscreened. All electrons are taken to have one mean free path λ, which isn't calculated. Correlations that make electrons heavier are left out."], "values": {"plasma_frequency_eV": 5.05, "rms_fermi_velocity_1e5_m_per_s": 6.11, "resistivity_times_mean_free_path_1e-16_ohm_m2": 12.2, "lowest_plasma_frequency_eV": 4.15, "highest_plasma_frequency_eV": 5.44, "resistivity_times_mean_free_path_along_best_axis_1e-16_ohm_m2": 10.7, "resistivity_times_mean_free_path_along_worst_axis_1e-16_ohm_m2": 17.1}, "structure": {"cell": {"a": 3.146, "c": 4.432}, "sites": [["Zr", "1a", 0, 0, 0], ["In", "1d", 0.5, 0.5, 0.5]], "relaxed_in": "r²SCAN", "starting_structure": "a calculated one from the Materials Project"}, "ground_state": {"method": "r²SCAN", "program": "dft", "energy_above_hull_meV_per_atom": 0, "magnetic_order": "none"}, "notes_on_the_results": {"notes": ["The plasma frequency is 5.44 eV in the ab plane and 4.15 along c, with a root mean square of 5.05. On their own k-mesh, these sums have 0.57 states per eV and atom at the Fermi level.", "The resistivity times λ is 10.7 × 10⁻¹⁶ Ω m² in the ab plane and 17.1 along c, with a harmonic mean of 12.2."]}, "run_times": {"this_property": ["r²SCAN single point with band energies, 3 runs (2 atoms, 972 k-points): from 5 s (bands at 168 k-points) to 7 s (bands at 396 k-points) on 4 vCPUs (AMD EPYC), summing to 18 s.", "BoltzTraP2, band interpolation and Boltzmann transport, 2 runs (2 atoms, 3 bands): 8 s (396 irreducible k-points) and 9 s (168 irreducible k-points) on 4 vCPUs (Intel Xeon).", "Together these used 2.3 vCPU-minutes."]}}